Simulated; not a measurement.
{"formula": "Y2Fe2B2CN", "space_group": "P4mm", "property": "relaxed structure and formation energy", "method": {"name": "r²SCAN", "program": "dft", "known_error": "On magnetic metals in our tests, it missed measured formation enthalpies by 0.08 eV per atom and volumes by 2% on average. Its competing phases and elements may have used any of our builds. Put on one zero, their energies agreed within 0.13 meV per atom in nine of ten, but about one magnetic run in fifty ended in another state."}, "notes": ["A learned potential took the relaxation's first steps, and DFT finished it. No distortion of lower symmetry was looked for, except any that an order of spins or orbitals brings, so the crystal may be unstable against one.", "The hull is built from a list of measured and predicted phases of these elements, in the same method. Most of those were relaxed by a learned potential and then loosely by DFT, which in a few left the potential's cell as it was.", "In our tests the cohesive energies of 22 transition metals missed by 0.4 eV per atom on average, and a compound carries its elements' errors in proportion.", "The states at the Fermi level are averaged over about 0.1 eV.", "A label such as Y1 counts that element's sites, in the structure's order.", "Our list of phases has no other structure of this formula, so none was compared.", "r²SCAN can give a metal moments that are too large, or that the real one lacks, and can choose the wrong order."], "structure": {"cell": {"a": 3.49, "c": 7.918}, "sites": [["Y", "1a", 0, 0, 0], ["Y", "1b", 0.5, 0.5, 0.324], ["Fe", "2c", 0.5, 0, 0.6678], ["B", "1a", 0, 0, 0.491], ["B", "1b", 0.5, 0.5, 0.8389], ["C", "1a", 0, 0, 0.305], ["N", "1b", 0.5, 0.5, 0.0204]], "relaxed_in": "r²SCAN", "before_relaxation": {"source": "a calculated one from the Open Quantum Materials Database", "space_group": "P4mm", "cell": {"a": 3.49, "c": 7.829}, "sites": [["Y", "1a", 0, 0, 0], ["Y", "1b", 0.5, 0.5, 0.3256], ["Fe", "2c", 0.5, 0, 0.6685], ["B", "1a", 0, 0, 0.5016], ["B", "1b", 0.5, 0.5, 0.8334], ["C", "1a", 0, 0, 0.3097], ["N", "1b", 0.5, 0.5, 0.0194]]}}, "values": {"formation_energy_eV_per_atom": -0.749, "energy_above_hull_meV_per_atom": 60, "cohesive_energy_eV_per_atom": 6.04, "band_gap_eV": 0.0, "states_at_fermi_level_per_eV_per_atom": 0.26, "unenhanced_sommerfeld_coefficient_mJ_per_K2_per_mol_of_atoms": 0.61, "density_g_per_cm3": 5.81, "volume_Å3_per_atom": 12.05, "magnetic_order": "antiferromagnetic", "kind_of_order_is_decided_in_this_method": true, "net_moment_μB_per_formula_unit": 0.0, "dimensions_of_bonding": 3, "is_polar": true, "nearest_neighbours_Å": {"B–N": 1.44, "B–C": 1.47, "Fe–B": 2.21, "Y–N": 2.4, "Y–C": 2.41}, "neighbours": {"Y1": "1 C at 2.41 Å, 4 N at 2.47 Å, 4 B at 2.78 Å, 4 Fe at 3.16 Å and 8 Y (4 at 3.49 and 4 at 3.56 Å)", "Y2": "1 N at 2.40 Å, 4 C at 2.47 Å, 4 B at 2.80 Å, 4 Fe at 3.23 Å and 8 Y (4 at 3.49 and 4 at 3.56 Å)", "Fe": "4 B (2 at 2.21 and 2 at 2.24 Å), 4 Fe at 2.47 Å and 4 Y (2 at 3.16 and 2 at 3.23 Å) [FeB₄ tetrahedron, angles 103 to 113°]", "B1": "1 C at 1.47 Å, 4 Fe at 2.24 Å and 4 Y at 2.80 Å", "B2": "1 N at 1.44 Å, 4 Fe at 2.21 Å and 4 Y at 2.78 Å", "C": "1 B at 1.47 Å and 5 Y (1 at 2.41 and 4 at 2.47 Å)", "N": "1 B at 1.44 Å and 5 Y (1 at 2.40 and 4 at 2.47 Å)"}, "lowest_mixture_of_other_formulas": [{"formula": "Fe2B", "space_group": "I4/mcm", "share_of_atoms": 0.363, "formation_energy_eV_per_atom": -0.243, "structure_is_from": "the Materials Project"}, {"formula": "Y4B3C4", "space_group": "P-1", "share_of_atoms": 0.301, "formation_energy_eV_per_atom": -0.607, "structure_is_by_analogy": true}, {"formula": "YN", "space_group": "Fm-3m", "share_of_atoms": 0.25, "formation_energy_eV_per_atom": -1.959, "structure_is_from": "the Materials Project"}, {"formula": "YFeB4", "space_group": "Pbam", "share_of_atoms": 0.047, "formation_energy_eV_per_atom": -0.586, "structure_is_from": "the Materials Project"}, {"formula": "YB2C2", "space_group": "P4/mbm", "share_of_atoms": 0.039, "formation_energy_eV_per_atom": -0.537, "structure_is_from": "the Materials Project"}], "energy_above_that_mixture_meV_per_atom": 60}, "notes_on_the_results": {"notes": ["Through its 1 C and 4 N, Y1 shares edges with 8 Y, and corners with 4 Y (Y–N–Y 173°). Through its 4 C and 1 N, Y2 shares edges with 8 Y, and corners with 4 Y (Y–C–Y 173°). That count leaves out Fe and B.", "The formation energy is relative to hcp Y (ferromagnetic in r²SCAN, unlike the real metal; the moments lower that metal by about 40 meV per Y atom), ferromagnetic bcc Fe, α-rhombohedral B, graphite and N₂ molecules.", "Its electrons could fill whole bands, but these overlap the next by at least 0.94 eV."]}, "run_times": {"relaxation_and_ground_state": ["The learned potential PET-OMat, first guess at the structure, which DFT may not use (8 atoms): 11 s on 4 vCPUs (AMD EPYC).", "r²SCAN single point, 10 runs: from 9 s (8 atoms, 100 k-points, spin-polarised) to 36 s (8 atoms, 968 k-points, spin-polarised) on 4 vCPUs, summing to 3.8 min.", "r²SCAN single point, 9 runs (spin-polarised): from 11 s to 35 s (both of those: 16 atoms, 256 k-points, light settings) on 16 vCPUs (AMD EPYC), summing to 2.8 min.", "r²SCAN relaxation, 3 runs (spin-polarised): from 14 s (8 atoms, 384 k-points, 7 steps) to 46 s (16 atoms, 256 k-points, 6 steps) on 16 vCPUs (AMD EPYC), summing to 85 s.", "r²SCAN single point (8 atoms, 384 k-points, spin-polarised, light settings): 43 s on 4 vCPUs (AMD EPYC).", "r²SCAN single point with band energies (16 atoms, 484 k-points, bands at 130 k-points, spin-polarised): 20 s on 16 vCPUs (AMD EPYC).", "Together these used 91 vCPU-minutes."]}}